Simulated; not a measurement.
{"formula": "Sr2AlNbO6", "space_group": "Fm-3m", "property": "barrier to an ion's migration", "of": {"ion": "Sr", "charge": 2, "mechanism": "interstitial", "path": "the easiest"}, "method": {"name": "r²SCAN in a supercell, on paths from nudged elastic bands in the learned potential PET-MAD", "program": "The DFT code, with UPET 0.3.1 and ASE 3.30 for the paths", "known_error": "For insulators' own interstitials we have compared only four barriers with measurements, and plain r²SCAN was 0.2 to 0.4 eV too low for F in three fluorites, and 0.06 for Ag in AgBr; the highest of those barriers is about 1.0 eV."}, "notes": ["The barrier is the least energy, above the lowest form of one isolated interstitial, at which the hops that were found join into an endless path. The energy to make the interstitial, its binding to other defects, and zero-point motion are left out.", "The supercell has 80 atoms and repeats every 11.0 Å, with the crystal's lattice held. The interstitial is made by adding Sr²⁺, against a uniform background charge, so no polaron goes with it.", "The potential's own figures, the hops' lengths and the size corrections come from structures that the learned potential PET-MAD relaxed and DFT didn't. The potential was trained on r²SCAN, and has no notion of charge.", "Each energy has its own size correction, for the strain between the defect and its periodic copies, which the potential finds in a cell of 320 atoms.", "The search follows a limited number of forms and hops, and can miss a lower path.", "Fixed settings of the search for hops, unless a run says otherwise: BFGS relaxes the defect's forms to 0.015 eV/Å or for 150 steps, whichever comes first. Each hop is first relaxed halfway along, in up to 5 of the roomiest ways past the atoms in between. Only hops that may bear on a barrier, and a few more, get a band, by one of those ways. Another way gets one only if its middle lies below that band's top, so a lower way can be missed. A band starts with 5 to 9 images between its ends, and has springs of 1 eV/Å² and the improved tangent. FIRE moves it to 0.3 eV/Å or for 25 steps, and then, with its top image climbing and looser limits for the others, to 0.04 eV/Å or for 80 steps. A band that passes a resting place is split there. A top image that hasn't settled is then moved on its own, by BFGS. A hop is given up if its ends relax to other places, if over 0.12 eV/Å is left on its top image, or if an atom jumps over 2.2 Å between images. In a larger cell BFGS relaxes each form and saddle to 0.01 eV/Å or for 110 steps, with a saddle kept from moving along its unstable mode, or along its band if none is found. It counts as lost there if its fastest atom's distance to one of its 4 nearest neighbours changes by over 0.3 Å. Any band still running 120 minutes into the search is stopped, and so is any relaxation at 180 minutes.", "Fixed settings of the denser bands in PET-MAD: up to 12 hops that still have no saddle, and may decide the easiest path or the barrier that was asked for, get such bands from two starts, and keep the lower. Those have 7 to 35 images between their ends, whatever number the run has set, and springs of 5 eV/Å². FIRE moves them whole for up to 250 steps, and only then do their top images climb, by BFGS. They are given up 220 minutes into the search, and in this potential the search's other two limits on time are 180 minutes longer than usual.", "Fixed settings of DFT's correction of a hop: it takes up to 10 quasi-Newton steps, which start from the potential's force constants and move no atom over 0.2 Å. They end once the next is predicted to change the energy by under 0.02 eV, or 0.06 after the last that is allowed, and that change is added. A saddle whose first forces reach 0.15 eV/Å (rms) is also tested by a step off it, if any step is left.", "The remaining notes are on the crystal's structure and ground state.", "In a wide-gap oxide of Ti, V, Nb, Ta, Mo or W, the gap in r²SCAN is typically 0 to 15% below the measured edge of absorption, by our tests."], "structure": {"cell": {"a": 7.788}, "sites": [["Sr", "8c", 0.25, 0.25, 0.25], ["Al", "4a", 0, 0, 0], ["Nb", "4b", 0.5, 0.5, 0.5], ["O", "24e", 0.2455, 0, 0]], "relaxed_in": "r²SCAN", "starting_structure": "a calculated one from the Materials Cloud three-dimensional crystals database, as copied in the data set Massive Atomic Diversity"}, "values": {"barrier_eV": 1.43, "path_crosses_the_crystal": "in all three directions", "hops_calculated_in_DFT": [{"between": "two like forms of the interstitial", "atoms_move_by_Å": [1.44, 1.22, 1.22], "saddle_above_the_lowest_form_eV": 1.43}], "neighbours_of_the_ion_that_moves_farthest": {"at_the_limiting_saddle": "4 O at 2.21 Å and 2 Al at 2.87 Å", "nearest_other_atom_there": "Sr at 2.65 Å", "nearest_O_there_had_they_not_moved": "1.95 Å"}, "size_correction_in_the_barrier_eV": 0.04, "by_the_learned_potential_alone": {"barrier_eV": 1.14, "energies_along_the_limiting_hop_without_size_correction_eV": [0.0, 0.23, 0.78, 1.1, 0.58, 0.11, 0.0], "limiting_hop_bows_by_Å": 0.0}}, "ground_state": {"method": "r²SCAN", "program": "dft", "energy_above_hull_meV_per_atom": 0, "magnetic_order": "none"}, "notes_on_the_results": {"notes": ["As the potential relaxes it, without DFT, the interstitial is a pair of Sr atoms 2.45 Å apart, in place of one on a site of Sr.", "On the potential's interstitial and saddle, r²SCAN found forces of 0.21 eV/Å (rms). Relaxing them in r²SCAN moved atoms by up to 0.06 Å. That took 1 step for the interstitial and 1 step for the saddle.", "Of 3 candidate hops, the potential has a finished band for 2. The search dropped 1 of the 3 beforehand, for lying over about 5 eV halfway or for sliding to another resting place. With no correction for the cell's size, it has the limiting hop's top at 1.10 eV. The lowest hop that this calculation left to the potential is one in which the interstitial only turns in place, 2 atoms moving by 1.73 and 1.73 Å, with its top at 1.51 eV.", "Joining hops into one network in all three directions takes 1.43 eV, by a calculation that rests partly on structures which only the potential relaxed.", "In the supercell the potential has 1.10 eV for the saddle that limits its own easiest path, and on the same structures, with no atom moved, a second potential, PET-OMat, has 1.27 eV."]}, "run_times": {"this_property": ["The learned potential PET-MAD, relaxations and nudged elastic bands for an interstitial's hops, then single points of the smaller cell in PET-OMat (81 atoms, at least 2 paths, minima and saddles relaxed again with 321 atoms): 5.7 min on 16 vCPUs (AMD EPYC).", "The learned potential PET-MAD, finite-difference Hessian to precondition DFT's steps, 2 runs (81 atoms): 78 to 83 s each on 4 vCPUs (Intel Xeon).", "r²SCAN single point, 5 runs (81 atoms, 1 k-point, charged cell): 20 to 26 s each on 4 vCPUs (AMD EPYC), summing to 1.9 min.", "Together these used 1.8 vCPU-hours."]}}